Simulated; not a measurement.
{"material": "amorphous Al₄₄Si₂₆B₁₈Mg₁₂ oxynitride with 8% N", "nominal_atomic_percent": {"Al": 17.53, "B": 7.17, "Mg": 4.78, "N": 4.81, "O": 55.34, "Si": 10.36}, "how_its_cells_were_made": "The learned potential PET-MAD-S 1.6 cooled 6 melts of about 100 atoms (starting temperature 4000 to 4400 K) at 110 to 120 K/ps, with its pressure corrected to DFT's, to 45% of their starting temperature, and then to 300 K in a few ps. VASP, in r²SCAN+rVV10 without spin, then relaxed each glass's atoms and volume at 0 K. Springs kept the hot anions from pairing. So fast a quench leaves more disorder than a real glass has, and the composition may really crystallise or unmix.", "cell": "Number 3 of 6. One cell's values scatter about the glass's.", "atoms_in_the_cell": {"Al": 17, "B": 8, "Mg": 5, "N": 5, "O": 55, "Si": 10}, "structure": {"method": "A learned potential's quench, last relaxed in r²SCAN+rVV10 by our DFT code.", "cubic_cell_side_angstrom": 10.624, "positions_angstrom": {"Al": [[8.25, 3.92, 0.38], [5.46, 9.9, 9.97], [8.27, 9.69, 10.11], [3.45, 0.69, 3.17], [9.42, 2.78, 5.15], [0.7, 8.53, 6.46], [0.48, 5.48, 7.73], [4.59, 8.22, 7.17], [9.2, 10.53, 3.59], [3.2, 1.93, 5.64], [2.87, 8.79, 1.59], [0.79, 6.42, 4.62], [3.29, 4.8, 9.31], [7.55, 7.09, 10.55], [9.36, 6.32, 2.01], [0.6, 5.19, 0.19], [0.17, 7.71, 10.07]], "B": [[7.24, 1.75, 9.36], [8.78, 5.47, 4.49], [9.79, 9.45, 7.89], [10.54, 2.98, 1.58], [3.14, 9.58, 5.51], [0.73, 8.8, 3.38], [2.27, 3.08, 7.9], [1.3, 2.74, 3.67]], "Mg": [[5.66, 1.72, 1.17], [0.67, 0.34, 1.2], [5.33, 3.41, 6.83], [6.41, 10.48, 3.91], [8.49, 0.39, 6.42]], "N": [[4.05, 8.47, 5.44], [10.06, 3.94, 0.69], [7.91, 3.03, 9.38], [7.11, 0.73, 10.41], [1.23, 3.09, 2.26]], "O": [[8.49, 4.22, 4.77], [9.05, 1.19, 4.69], [8.66, 10.0, 8.41], [8.03, 5.65, 0.99], [7.85, 0.23, 2.47], [4.12, 8.86, 0.04], [4.48, 0.77, 10.1], [8.44, 7.71, 2.5], [3.49, 0.18, 4.89], [5.12, 0.89, 2.83], [6.62, 1.49, 8.12], [1.81, 8.32, 10.58], [6.74, 8.71, 10.39], [4.77, 6.09, 4.29], [2.56, 10.51, 1.94], [6.92, 5.99, 9.4], [9.87, 1.8, 1.89], [4.79, 4.66, 8.32], [3.19, 8.11, 8.19], [7.52, 2.64, 1.39], [9.59, 4.69, 7.81], [0.61, 6.64, 6.43], [2.01, 2.3, 6.89], [1.97, 4.46, 7.99], [5.73, 6.93, 7.25], [4.1, 8.16, 2.66], [9.96, 5.76, 3.69], [3.63, 6.36, 9.99], [5.31, 9.78, 8.03], [3.67, 2.53, 0.91], [6.56, 0.16, 5.88], [0.64, 6.14, 9.33], [0.12, 9.98, 3.01], [0.45, 8.17, 4.61], [3.68, 4.34, 2.69], [7.0, 4.47, 7.24], [9.43, 10.62, 0.45], [8.39, 9.3, 4.55], [2.26, 4.51, 0.28], [4.06, 3.68, 5.3], [2.19, 5.47, 4.48], [2.5, 2.08, 3.96], [0.13, 6.63, 1.05], [1.56, 8.12, 2.61], [9.06, 8.0, 10.28], [8.03, 6.56, 4.85], [2.04, 9.6, 6.25], [3.11, 2.82, 9.02], [0.12, 8.6, 8.4], [6.24, 8.3, 3.93], [0.42, 3.05, 4.61], [1.64, 1.1, 10.32], [10.01, 9.73, 6.57], [8.81, 2.46, 6.82], [4.56, 1.6, 6.78]], "Si": [[3.67, 4.9, 4.24], [6.11, 5.64, 8.09], [2.7, 3.66, 1.62], [5.71, 0.52, 7.18], [8.36, 1.13, 1.18], [3.11, 1.6, 10.21], [8.37, 3.65, 7.84], [4.7, 7.72, 4.06], [3.18, 7.87, 9.75], [7.83, 7.93, 3.97]]}}, "density": {"method": "The volume that VASP's r²SCAN+rVV10 gave after the learned potential's quench.", "known_error": "It was 4% from the measured density (root mean square) in 45 oxide glasses and dense films.", "g_per_cm3": 2.63}, "thermal_conductivity": {"method": "Calculated by the harmonic theory of Allen and Feldman, in r²SCAN+rVV10 without spin, by our plane-wave PAW DFT code. That relaxed the cell's atoms again at its volume, to 0.003 eV/Å, and found its force constants by perturbation theory, at 500 eV and Γ. They were interpolated to 4×4×4 wavevectors, with the long-ranged forces of the Born charges. A mode's diffusivity sums its couplings to the others by the heat flux, and we gave that sum's delta function a Gaussian's standard deviation of 1.6 meV, which is four spacings of the lower half of the modes. The modes have Bose–Einstein statistics, and the structure is frozen at every temperature. Anharmonicity, the long free paths of sound waves, any electrons' heat and a film's interfaces are left out.", "known_error": "It usually reads low, and it failed its check on films. For about 55 bulk oxide glasses at room temperature, it gave a median 0.8 of the measured value, and 0.65 to 1.1 for eight in ten. About a quarter of those were measured as diffusivities, which we multiplied by our own heat capacities. For 19 oxide and nitride films the median was 0.8 too, but that range was 0.5 to 1.6, and it predicted the changes between one laboratory's films no better than assuming none. In–Zn and In–Ga–Zn oxides read 0.45 to 0.75, and no oxide of Hf or Zr could be checked. Other temperatures are nearly unchecked, and the cold values can be much lower still, as Si₃N₄'s was at 100 K.", "at_300_k_w_per_m_k": 1.09, "along_x_y_and_z_at_300_k_w_per_m_k": [1.1, 1.15, 1.03], "by_temperature_w_per_m_k": {"100 K": 0.49, "150 K": 0.72, "200 K": 0.887, "250 K": 1.01, "300 K": 1.09, "400 K": 1.21, "500 K": 1.27, "600 K": 1.31}}, "dielectric_response": {"method": "Perturbation theory in r²SCAN+rVV10 by our DFT code, on a shifted 2×2×2 mesh, with the ions' part from the harmonic modes at Γ. One soft mode can dominate that part in a cell.", "known_error": "These weren't themselves checked against measurements. In 356 oxide cells both constants were a median 2% above those of a method in VASP, whose static constant erred by about 25% against measured oxides. That one was 1.6 to 1.8 times too high for five of nine films with much La or Zr, and only 0.4 to 0.6 of the four highest measured constants, those of Nb₂O₅, SrTa₂O₆, LaLuO₃ and a bismuth borate.", "electronic_dielectric_constant": 2.59, "static_dielectric_constant": 6.5, "mean_born_charges_e": {"Al": 2.75, "B": 2.0, "Mg": 2.06, "N": -2.0, "O": -1.72, "Si": 3.16}}, "run_times": ["r²SCAN+rVV10 relaxation, perturbation theory with a field and Allen–Feldman sums in our DFT code (100 atoms): 391 s on 16 vCPUs (AMD EPYC)."]}